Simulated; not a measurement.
{"formula": "LaCu8Al4", "space_group": "I4/mmm", "property": "optical response and colour of a metal", "method": {"name": "r²SCAN", "program": "dft", "known_error": "In our tests on 21 metals, its reflectance near 633 nm missed the measured one by 4 percentage points in the median, but by 19 to 28 in copper, TiN and AuAl₂, and in an earlier test by 38 in VN."}, "notes": ["The spectrum is that of independent particles, without local fields or spin–orbit coupling. The free electrons' damping isn't calculated, but taken as 0.1 eV. The transitions between bands are smeared by 0.1 eV, and their lifetimes, which would smooth peaks and dips, are left out.", "A reflectance is a flat surface's at normal incidence, and the colour is that of its mirror reflection in daylight. They and ε are means over polarisations. The film is free-standing and has that mean ε, and the sunlight is AM1.5G. The sphere is far smaller than the wavelength, and a value for a range is a mean over photon energy.", "r²SCAN puts the filled d bands of Cu too high, so any transitions from them begin too low, in a true metal by some tenths of an eV. r²SCAN misplaces the f levels of La, so the transitions from or to them are unreliable.", "The lowest plasmon is taken as the first energy at which ε₁ rises through zero with an ε₂ under 2, or under 5 if that zero is sharp. The strongest peak of energy loss can lie far higher. Over 8 eV ε₁ often grazes zero, so the plasmon can be many eV wide, and another zero could have counted. Its energy hasn't been tested against measurement."], "values": {"unscreened_plasma_energy_of_free_electrons_eV": 4.54, "least_unscreened_plasma_energy_over_polarisations_eV": 4.43, "polarisation_of_plasmon_and_onset": "none, as they are those of the mean ε", "lowest_plasmon_eV": 14.09, "interband_onset_eV": null, "reflectance_percent": {"450 nm": 57, "550 nm": 56, "633 nm": 62, "650 nm": 64}, "permittivity_at_633_nm": {"ε1": -7.5, "ε2": 15}, "interband_ε2": {"0.5 eV": 77, "0.75 eV": 63, "1 eV": 45, "1.25 eV": 35, "1.5 eV": 30, "2 eV": 15, "3 eV": 12, "5 eV": 7.5}, "plasmonic_quality_−ε1/ε2_at_633_nm": 0.49, "colour_CIELAB": {"L*": 80, "a*": 2, "b*": 1, "C*": 2}, "sunlight_absorbed_by_an_opaque_piece_percent": 33, "daylight_through_a_10_nm_film_percent": 26, "width_of_hyperbolic_range_eV": 0.0, "absorption_of_a_small_sphere_in_water_um2_per_um3": {"400 to 700 nm": 18, "700 to 1350 nm": 3.9}, "mean_interband_ε2_from_800_to_2500_nm": 50}, "structure": {"cell": {"a": 8.641, "c": 5.05}, "sites": [["La", "2a", 0, 0, 0], ["Cu", "8i", 0.3545, 0, 0], ["Cu", "8j", 0.2703, 0.5, 0], ["Al", "8f", 0.25, 0.25, 0.25]], "relaxed_in": "r²SCAN", "starting_structure": "a guess, made by putting other elements into a known structure and scaling its cell"}, "ground_state": {"method": "r²SCAN", "program": "dft", "energy_above_hull_meV_per_atom": 124, "magnetic_order": "none"}, "notes_on_the_results": {"notes": ["The free electrons' plasma energy is 4.54 eV (4.4 across c and 4.8 along c). With the transitions between bands, the lowest plasmon lies at 14.09 eV, where the mean ε₁ rises through zero and ε₂, with the free electrons' part, is 0.85.", "The mean ε₂ of the transitions between bands is already over 1 at 0.3 eV, the lowest energy that is looked at, so no onset is given. A clear window, in which it stays under 1 just above the plasmon, is looked for only where the plasmon lies under 5 eV.", "At 633 nm, depending on the polarisation, it reflects 64% across c and 57% along c, a contrast of 7 points.", "The absorption of a small sphere of it in water has no strong, clear peak between 0.5 and 5 eV, but rises to 71 μm² per μm³ by 5 eV. The sphere's plasmon needs ε₁ near −3.5 and a small ε₂."]}, "run_times": {"this_property": ["r²SCAN single point with independent-particle optics (13 atoms, 320 k-points, 80-point k-mesh for the optics, 160 bands, k·p interpolation between the k-points): 2.6 min on 4 vCPUs (Intel Xeon)."]}}